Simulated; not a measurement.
{"material": "amorphous Ti₄₆Nb₃₂Ta₂₂ oxide", "nominal_atomic_percent": {"Nb": 9.79, "O": 69.42, "Ta": 6.73, "Ti": 14.07}, "how_its_cells_were_made": "The learned potential PET-MAD-S 1.6 cooled 6 melts of about 99 atoms (starting temperature 3300 to 3900 K) at 72 to 85 K/ps, with its pressure corrected to DFT's, to 45% of their starting temperature, and then to 300 K in a few ps. VASP, in r²SCAN+rVV10 without spin, then relaxed each glass's atoms and volume at 0 K. Springs kept the hot anions from pairing. So fast a quench leaves more disorder than a real glass has, and the composition may really crystallise or unmix.", "cell": "Number 3 of 6. One cell's values scatter about the glass's.", "atoms_in_the_cell": {"Nb": 9, "O": 68, "Ta": 7, "Ti": 14}, "structure": {"method": "A learned potential's quench, last relaxed in r²SCAN+rVV10 by our DFT code.", "cubic_cell_side_angstrom": 10.686, "positions_angstrom": {"Nb": [[10.18, 2.27, 8.38], [6.93, 10.2, 4.95], [2.65, 1.32, 7.33], [4.91, 0.62, 10.21], [3.84, 8.48, 9.1], [7.83, 0.32, 2.04], [1.07, 2.3, 0.48], [4.72, 5.71, 7.48], [6.71, 3.41, 9.44]], "O": [[1.4, 3.0, 7.9], [9.79, 7.66, 3.04], [3.49, 4.87, 8.88], [0.76, 1.17, 9.64], [3.61, 7.6, 4.75], [1.22, 0.79, 1.54], [1.89, 5.92, 4.29], [5.85, 4.16, 7.99], [5.68, 6.9, 8.75], [3.78, 1.06, 1.12], [2.25, 9.39, 8.93], [7.27, 4.56, 2.54], [10.29, 8.56, 7.94], [8.36, 7.32, 6.69], [8.41, 3.11, 8.78], [3.69, 7.53, 7.42], [6.8, 4.97, 10.48], [6.57, 1.28, 9.14], [10.63, 6.99, 5.57], [3.04, 5.31, 6.5], [4.99, 7.24, 2.37], [10.37, 4.8, 7.18], [5.44, 2.32, 2.78], [4.18, 9.5, 0.3], [5.91, 3.26, 5.25], [5.29, 9.81, 8.86], [0.93, 3.4, 4.95], [8.46, 3.19, 4.22], [1.27, 6.65, 7.61], [0.89, 0.56, 7.3], [1.61, 8.87, 2.12], [1.88, 8.95, 5.61], [9.25, 0.47, 8.68], [3.57, 10.48, 6.68], [9.6, 2.33, 6.56], [8.44, 5.3, 5.37], [5.25, 5.21, 3.55], [8.46, 9.1, 4.89], [10.45, 3.34, 10.09], [6.66, 7.39, 0.71], [7.21, 10.62, 6.77], [2.55, 0.22, 3.93], [3.36, 2.36, 5.99], [2.63, 3.26, 0.31], [1.89, 5.38, 1.66], [7.71, 0.86, 3.86], [4.21, 9.53, 2.9], [1.27, 5.3, 9.74], [7.71, 8.76, 9.27], [5.7, 5.9, 5.89], [9.29, 10.01, 1.89], [6.47, 10.58, 0.69], [5.43, 2.57, 0.05], [10.2, 4.88, 3.6], [3.65, 1.34, 8.96], [8.97, 6.24, 9.17], [8.47, 2.08, 1.5], [4.51, 4.82, 1.06], [7.17, 6.81, 3.88], [0.0, 9.47, 10.57], [5.58, 8.82, 5.14], [5.09, 0.56, 4.79], [6.75, 9.48, 2.88], [0.29, 3.16, 2.06], [10.61, 7.05, 0.55], [3.4, 7.1, 10.33], [9.14, 4.96, 1.03], [3.11, 3.25, 3.2]], "Ta": [[1.5, 4.43, 3.32], [0.33, 9.96, 8.87], [9.05, 3.68, 2.41], [3.65, 9.65, 4.93], [8.89, 7.28, 4.63], [9.9, 3.89, 5.52], [1.94, 7.1, 5.84]], "Ti": [[4.58, 2.32, 4.51], [6.9, 4.59, 4.48], [10.19, 5.56, 10.42], [5.47, 8.94, 1.67], [7.43, 10.44, 8.52], [1.82, 4.84, 7.96], [5.99, 5.73, 1.66], [10.61, 8.55, 1.6], [9.83, 6.83, 7.44], [2.61, 10.41, 2.18], [5.28, 6.95, 4.26], [4.27, 2.88, 1.6], [7.26, 7.08, 9.68], [2.86, 5.39, 0.11]]}}, "density": {"method": "The volume that VASP's r²SCAN+rVV10 gave after the learned potential's quench.", "known_error": "It was 4% from the measured density (root mean square) in 45 oxide glasses and dense films.", "g_per_cm3": 5.25}, "thermal_conductivity": {"method": "Calculated by the harmonic theory of Allen and Feldman, in r²SCAN+rVV10 without spin, by our plane-wave PAW DFT code. That relaxed the cell's atoms again at its volume, to 0.003 eV/Å, and found its force constants by perturbation theory, at 500 eV and Γ. They were interpolated to 4×4×4 wavevectors, with the long-ranged forces of the Born charges. A mode's diffusivity sums its couplings to the others by the heat flux, and we gave that sum's delta function a Gaussian's standard deviation of 1.2 meV, which is four spacings of the lower half of the modes. The modes have Bose–Einstein statistics, and the structure is frozen at every temperature. Anharmonicity, the long free paths of sound waves, any electrons' heat and a film's interfaces are left out.", "known_error": "It usually reads low, and it failed its check on films. For about 55 bulk oxide glasses at room temperature, it gave a median 0.8 of the measured value, and 0.65 to 1.1 for eight in ten. About a quarter of those were measured as diffusivities, which we multiplied by our own heat capacities. For 19 oxide and nitride films the median was 0.8 too, but that range was 0.5 to 1.6, and it predicted the changes between one laboratory's films no better than assuming none. In–Zn and In–Ga–Zn oxides read 0.45 to 0.75, and no oxide of Hf or Zr could be checked. Other temperatures are nearly unchecked, and the cold values can be much lower still, as Si₃N₄'s was at 100 K.", "at_300_k_w_per_m_k": 0.908, "along_x_y_and_z_at_300_k_w_per_m_k": [0.891, 0.922, 0.912], "by_temperature_w_per_m_k": {"100 K": 0.423, "150 K": 0.608, "200 K": 0.742, "250 K": 0.839, "300 K": 0.908, "400 K": 0.998, "500 K": 1.05, "600 K": 1.08}}, "dielectric_response": {"method": "Perturbation theory in r²SCAN+rVV10 by our DFT code, on a shifted 2×2×2 mesh, with the ions' part from the harmonic modes at Γ. One soft mode can dominate that part in a cell.", "known_error": "These weren't themselves checked against measurements. In 356 oxide cells both constants were a median 2% above those of a method in VASP, whose static constant erred by about 25% against measured oxides. That one was 1.6 to 1.8 times too high for five of nine films with much La or Zr, and only 0.4 to 0.6 of the four highest measured constants, those of Nb₂O₅, SrTa₂O₆, LaLuO₃ and a bismuth borate.", "electronic_dielectric_constant": 5.19, "static_dielectric_constant": 26.5, "mean_born_charges_e": {"Nb": 6.44, "O": -2.64, "Ta": 6.61, "Ti": 5.36}}, "run_times": ["r²SCAN+rVV10 relaxation, perturbation theory with a field and Allen–Feldman sums in our DFT code (98 atoms): 593 s on 16 vCPUs (AMD EPYC)."]}